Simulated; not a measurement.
{"formula": "Au3In2Bi", "space_group": "Cmcm", "property": "electric field gradients and quadrupole couplings", "method": {"name": "r²SCAN", "program": "dft", "known_error": "These runs use's own PAW data, which differ from the ground state's."}, "notes": ["Spin–orbit coupling is left out, which can move the gradients at and beside Au, In and Bi. In our tests it moved some heavy elements' by next to nothing, and Bi's in Bi₂Se₃ by over half."], "caution": "Some of these results are doubtful; see the notes after them.", "structure": {"cell": {"a": 13.283, "b": 7.593, "c": 5.596}, "sites": [["Au", "4a", 0, 0, 0], ["Au", "8e", 0.3207, 0, 0], ["In", "8g", 0.1629, 0.1704, 0.25], ["Bi", "4c", 0, 0.6626, 0.25]], "relaxed_in": "r²SCAN", "starting_structure": "a guess, made by putting other elements into another crystal's structure, and relaxing or resizing it with learned potentials"}, "values": {"sites": {"Au1": {"Vzz_1e21_V_per_m2": -16.5, "asymmetry": 0.63, "isotope": "197Au", "quadrupole_coupling_size_MHz": 219, "highest_NQR_line_MHz": 117}, "Au2": {"Vzz_1e21_V_per_m2": -18.5, "asymmetry": 0.07, "isotope": "197Au", "quadrupole_coupling_size_MHz": 245, "highest_NQR_line_MHz": 123}, "In": {"Vzz_1e21_V_per_m2": 4.04, "asymmetry": 0.38, "isotope": "115In", "quadrupole_coupling_size_MHz": 75.4, "highest_NQR_line_MHz": 12.4}, "Bi": {"Vzz_1e21_V_per_m2": -15.3, "asymmetry": 0.1, "Vzz_axis": "along c", "isotope": "209Bi", "quadrupole_coupling_size_MHz": 156, "highest_NQR_line_MHz": 26.0}}}, "ground_state": {"method": "r²SCAN", "program": "dft", "energy_above_hull_meV_per_atom": 4, "magnetic_order": "none"}, "notes_on_the_results": {"notes": ["The gradients are for atoms at rest. Vzz is the tensor's principal value of largest size. A coupling is the size of eQVzz/h, for the isotope's tabulated quadrupole moment Q (Stone, IAEA, INDC(NDS)-0833, 2021, and for Bi arXiv:2503.19488). A site's number counts its element's sites in the structure's order.", "By Löwdin's projections in the DFT code, Bi's p orbital along the axis of Vzz holds 1.09 electrons, and the two across it 1.06 each on average. These counts move charge from anions to cations, so they compare only between sites with like neighbours, and to about 0.03 electron. In our tests an imbalance of under 0.2 electron followed the gradient poorly.", "The gradient at Au1 and Au2 is less sure than the known error says. Those of linear gold(I) were 11 to 38% too small, and those of square-planar gold(III) up to 1.9 mm/s off, most of all where the measured one is near zero.", "At Au1, Au2 and In, a coarser mesh of k-points may change the gradient by up to a quarter, or by 0.04 × 10²¹ V/m² where it is small."]}, "run_times": {"this_property": ["r²SCAN single point with electric field gradients (12 atoms, 720 k-points): 54 s on 4 vCPUs (Intel Xeon).", "r²SCAN single point with electric field gradients on a coarser k-mesh as a check (12 atoms, 320 k-points): 50 s on 4 vCPUs (Intel Xeon).", "r²SCAN single point (12 atoms, 336 k-points): 57 s on 16 vCPUs (AMD EPYC).", "Together these used 22 vCPU-minutes."]}}